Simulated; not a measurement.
{"formula": "TiWIr6", "space_group": "P4/mmm", "property": "electric field gradients and quadrupole couplings", "method": {"name": "r²SCAN", "program": "dft", "known_error": "These runs use's own PAW data, which differ from the ground state's."}, "notes": ["The gradients are for atoms at rest. Vzz is the tensor's principal value of largest size. A coupling is the size of eQVzz/h, for the isotope's tabulated quadrupole moment Q (Stone, IAEA, INDC(NDS)-0833, 2021). A site's number counts its element's sites in the structure's order.", "Spin–orbit coupling is left out, which can move the gradients at and beside W and Ir. In our tests it moved some heavy elements' by next to nothing, and Bi's in Bi₂Se₃ by over half.", "We haven't compared a gradient at W with measurement, so the known error doesn't cover it."], "caution": "Some of these results are doubtful; see the notes after them.", "values": {"sites": {"Ti": {"Vzz_1e21_V_per_m2": -0.2, "asymmetry": 0.0, "isotope": "49Ti", "quadrupole_coupling_size_MHz": 1.19, "highest_NQR_line_MHz": 0.255}, "W": {"Vzz_1e21_V_per_m2": 1.46, "asymmetry": 0.0}, "Ir1": {"Vzz_1e21_V_per_m2": 3.03, "asymmetry": 0.56, "Vzz_axis": "at right angles to c (towards a neighbouring Ti)", "isotope": "191Ir", "quadrupole_coupling_size_MHz": 59.7, "highest_NQR_line_MHz": 31.4}, "Ir2": {"Vzz_1e21_V_per_m2": -3.09, "asymmetry": 0.16, "Vzz_axis": "at right angles to c", "isotope": "191Ir", "quadrupole_coupling_size_MHz": 60.9, "highest_NQR_line_MHz": 30.6}}}, "structure": {"cell": {"a": 5.457, "c": 3.862}, "sites": [["Ti", "1a", 0, 0, 0], ["W", "1c", 0.5, 0.5, 0], ["Ir", "2f", 0, 0.5, 0], ["Ir", "4k", 0.2519, 0.2519, 0.5]], "relaxed_in": "r²SCAN", "starting_structure": "a calculated one from the Alexandria database"}, "ground_state": {"method": "r²SCAN", "program": "dft", "energy_above_hull_meV_per_atom": 0, "magnetic_order": "none"}, "notes_on_the_results": {"notes": ["At Ir1, a coarser mesh of k-points changes the gradient by 10%.", "By Löwdin's projections in the DFT code, Ir1's d orbitals hold 7.90 electrons, and dxy + dx²−y² − (dxz + dyz)/2 − dz² is −0.08, with z along the axis of Vzz; Ir2's d orbitals hold 7.89 electrons, and dxy + dx²−y² − (dxz + dyz)/2 − dz² is +0.02, with z along the axis of Vzz. These counts move charge from anions to cations, so they compare only between sites with like neighbours, and to about 0.03 electron. A positive imbalance makes Vzz more positive, but uneven p orbitals, which aren't counted, often outweigh it.", "The gradient at Ir1 and Ir2 is less sure than the known error says.", "At Ti and W, a coarser mesh of k-points may change the gradient by up to a quarter, or by 0.04 × 10²¹ V/m² where it is small."]}, "run_times": {"this_property": ["r²SCAN single point with electric field gradients (8 atoms, 3,388 k-points): 2.0 min on 4 vCPUs (Intel Xeon).", "r²SCAN single point with electric field gradients on a coarser k-mesh as a check (8 atoms, 1,620 k-points): 74 s on 4 vCPUs (Intel Xeon).", "r²SCAN single point (8 atoms, 784 k-points): 25 s on 4 vCPUs (AMD EPYC).", "Together these used 14 vCPU-minutes."]}}